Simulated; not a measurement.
{"formula": "LaMg2PtSi", "space_group": "I4mm", "property": "electric field gradients and quadrupole couplings", "method": {"name": "r²SCAN", "program": "dft", "known_error": "These runs use's own PAW data, which differ from the ground state's."}, "notes": ["The gradients are for atoms at rest. Vzz is the tensor's principal value of largest size. A coupling is the size of eQVzz/h, for the isotope's tabulated quadrupole moment Q (Stone, IAEA, INDC(NDS)-0833, 2021).", "Spin–orbit coupling is left out, which can move the gradients at and beside Pt. In our tests it moved some heavy elements' by next to nothing, and Bi's in Bi₂Se₃ by over half.", "We haven't compared a gradient at Pt with measurement, so the known error doesn't cover it."], "caution": "Some of these results are doubtful; see the notes after them.", "structure": {"cell": {"a": 4.305, "c": 11.627}, "sites": [["La", "2a", 0, 0, 0], ["Mg", "4b", 0, 0.5, 0.2426], ["Pt", "2a", 0, 0, 0.3825], ["Si", "2a", 0, 0, 0.5906]], "relaxed_in": "r²SCAN", "starting_structure": "a calculated one from the Open Quantum Materials Database"}, "values": {"sites": {"La": {"Vzz_1e21_V_per_m2": 14.5, "asymmetry": 0.0, "isotope": "139La", "quadrupole_coupling_size_MHz": 72.3, "highest_NQR_line_MHz": 15.5}, "Mg": {"Vzz_1e21_V_per_m2": 0.95, "asymmetry": 0.25, "isotope": "25Mg", "quadrupole_coupling_size_MHz": 4.57, "highest_NQR_line_MHz": 1.35}, "Pt": {"Vzz_1e21_V_per_m2": -23.8, "asymmetry": 0.0, "Vzz_axis": "along c (towards a neighbouring Si)"}, "Si": {"Vzz_1e21_V_per_m2": 1.04, "asymmetry": 0.0}}}, "ground_state": {"method": "r²SCAN", "program": "dft", "energy_above_hull_meV_per_atom": 21, "magnetic_order": "none"}, "notes_on_the_results": {"notes": ["By Löwdin's projections in the DFT code, Pt's d orbitals hold 9.27 electrons, and dxy + dx²−y² − (dxz + dyz)/2 − dz² is +0.07, with z along the axis of Vzz. These counts move charge from anions to cations, so they compare only between sites with like neighbours, and to about 0.03 electron. A positive imbalance makes Vzz more positive, but uneven p orbitals, which aren't counted, often outweigh it.", "The gradient at Pt is what is left of large parts that cancel.", "At La, Mg and Si, a coarser mesh of k-points may change the gradient by up to a quarter, or by 0.04 × 10²¹ V/m² where it is small."]}, "run_times": {"this_property": ["r²SCAN single point with electric field gradients (5 atoms, 4,000 k-points): 52 s on 4 vCPUs (Intel Xeon).", "r²SCAN single point with electric field gradients on a coarser k-mesh as a check (5 atoms, 1,728 k-points): 28 s on 4 vCPUs (Intel Xeon).", "r²SCAN single point (5 atoms, 864 k-points): 17 s on 4 vCPUs (AMD EPYC).", "Together these used 6.5 vCPU-minutes."]}}